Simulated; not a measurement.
{"material": "amorphous Ta₀.₈La₀.₂O₂.₃ on Ge", "family": "amorphous insulators on silicon, germanium and other cubic channels", "design": {"channel": "Ge", "host": "Ta", "guest": "La", "share": 0.2, "nitrogen": 0}, "what": "one periodic stack of amorphous Ta₀.₈La₀.₂O₂.₃ and Ge(001), with two interfaces", "formula": "La7Ta29Ge88O99", "method": "A stack is periodic, with two abrupt interfaces on Ge(001), and has no native oxide, interlayer, hydrogen or fixed charge. The insulator has just enough extra anions to take the electrons of the faces' cut bonds. The insulator was melted and quenched between the faces by the learned potential PET-MAD, with every mass set to 25 u, under restraints that keep the channel whole, its back bonds free of anions, the anions apart and the film unpolarised. Then r²SCAN relaxed it for up to about eight steps at one k-point, with the channel's inner planes held, and lined up the two sides by the potentials at their atoms. The insulator's edges are medians over 6 cells of the glass alone, which PET-MAD quenched and r²SCAN relaxed. They are from PBE0 with 1/ε∞ of exact exchange, in one snapshot of PET-MAD's zero-point and 300 K vibrations. The channel's edges are HSE06's at r²SCAN's lattice, with the valence edge raised as spin–orbit coupling raises r²SCAN's. The code is our DFT code, but for the channel's lattice and spin–orbit shift and the glass's ε∞, which are VASP's.", "check_against_measurements": {"summary": "This method failed its check, against internal photoemission from one group on 12 channels and photoemission from seven groups on silicon. Between channels, a change in the insulator's conduction edge over the channel's valence edge was 0.68 eV off (root mean square), where 0.5 was allowed and predicting no change gives 0.70. A change of insulator was 0.69 eV off for electrons, against 0.64, and 0.87 for holes, against 0.92. Without silica, both were about twice as far off as predicting no change. Against internal photoemission, the conduction edges of insulators other than silica lay 0.5 eV too low on silicon, on average, and 0.5 eV too high on germanium. Barriers for holes were 0.7 eV too high on average, and Al₂O₃'s and HfO₂'s on silicon 0.9 to 2.3 eV too high. Nine of the alloy channels weren't compared, SiGe among them. The channel's gap, which the barrier for electrons subtracts, is unchecked, as are the density, the permittivity and the bonds.", "properties": {}}, "caveats": ["The potential feels no long-range field, and it sets where the ions near the interface end up, and so the interface's dipole. Melting eight pairs again in r²SCAN moved their mean barriers by up to 0.7 eV, and the standard errors leave that out.", "A stack has a gap if r²SCAN gives it over 0.3 eV at its one k-point. The others are averaged in, and the mean is unsound if they are the majority.", "By our own rule, a cell is partly crystallised if its cations' strongest Bragg peak is over half a perfect crystal's. Glassy ones have 0.15 to 0.4 of it, and some lie between.", "The hybrid's gaps of these glasses can miss those of real films by about 2 eV either way. Silica's is 9.9 eV against a measured 8.9 (Afanas'ev and Stesmans, 2000)."], "this_stack": {"electron_barrier_ev": 1.785, "hole_barrier_ev": 3.286, "r2scan_gap_at_one_k_point_ev": 0.734}, "mean_of_all_stacks": {"electron_barrier_ev": 2.191, "hole_barrier_ev": 2.88, "percent_with_a_gap": 100.0}, "partly_crystallised": false, "strongest_bragg_peak_of_the_cations": 0.237, "mean_atom_of_the_channel_faces": {"bonds_to_insulator_anions": 2.188, "bonds_to_insulator_cations": 0.0, "bonds_along_the_face": 0.0, "share_with_under_four_bonds": 0.0}, "largest_force_left_ev_angstrom": 0.095, "quench_ps": 13.8, "structure_from_learned_potential": {"lattice_angstrom": [[11.361, 0.0, 0.0], [0.0, 11.361, 0.0], [0.0, 0.0, 31.336]], "sites_fractional": [["Ge", 0.029, 0.0591, 0.4573], ["Ge", 0.2565, 0.2508, 0.4534], ["Ge", 0.0242, 0.5034, 0.4486], ["Ge", 0.2121, 0.734, 0.4492], ["Ge", 0.5255, 0.0034, 0.454], ["Ge", 0.6785, 0.2447, 0.4737], ["Ge", 0.5138, 0.5328, 0.4539], ["Ge", 0.7573, 0.7287, 0.4557], ["Ge", 0.137, 0.3686, 0.4046], ["Ge", 0.382, 0.1203, 0.4105], ["Ge", 0.1111, 0.8902, 0.4103], ["Ge", 0.3709, 0.6358, 0.408], ["Ge", 0.6219, 0.3745, 0.4121], ["Ge", 0.8634, 0.1539, 0.4143], ["Ge", 0.6414, 0.8703, 0.4097], ["Ge", 0.8775, 0.6144, 0.4064], ["Ge", 0.9986, 0.2486, 0.363], ["Ge", 0.2509, 0.9992, 0.3645], ["Ge", 0.9977, 0.7531, 0.3635], ["Ge", 0.2554, 0.5026, 0.3623], ["Ge", 0.4993, 0.2501, 0.3644], ["Ge", 0.7622, 0.0061, 0.3656], ["Ge", 0.5047, 0.7553, 0.3639], ["Ge", 0.7485, 0.4939, 0.3634], ["Ge", 0.125, 0.125, 0.3172], ["Ge", 0.375, 0.375, 0.3172], ["Ge", 0.125, 0.625, 0.3172], ["Ge", 0.375, 0.875, 0.3172], ["Ge", 0.625, 0.125, 0.3172], ["Ge", 0.875, 0.375, 0.3172], ["Ge", 0.625, 0.625, 0.3172], ["Ge", 0.875, 0.875, 0.3172], ["Ge", 0.0, 0.0, 0.2719], ["Ge", 0.25, 0.25, 0.2719], ["Ge", 0.0, 0.5, 0.2719], ["Ge", 0.25, 0.75, 0.2719], ["Ge", 0.5, 0.0, 0.2719], ["Ge", 0.75, 0.25, 0.2719], ["Ge", 0.5, 0.5, 0.2719], ["Ge", 0.75, 0.75, 0.2719], ["Ge", 0.125, 0.375, 0.2266], ["Ge", 0.375, 0.125, 0.2266], ["Ge", 0.125, 0.875, 0.2266], ["Ge", 0.375, 0.625, 0.2266], ["Ge", 0.625, 0.375, 0.2266], ["Ge", 0.875, 0.125, 0.2266], ["Ge", 0.625, 0.875, 0.2266], ["Ge", 0.875, 0.625, 0.2266], ["Ge", 0.0, 0.25, 0.1813], ["Ge", 0.25, 0.0, 0.1813], ["Ge", 0.0, 0.75, 0.1813], ["Ge", 0.25, 0.5, 0.1813], ["Ge", 0.5, 0.25, 0.1813], ["Ge", 0.75, 0.0, 0.1813], ["Ge", 0.5, 0.75, 0.1813], ["Ge", 0.75, 0.5, 0.1813], ["Ge", 0.125, 0.125, 0.136], ["Ge", 0.375, 0.375, 0.136], ["Ge", 0.125, 0.625, 0.136], ["Ge", 0.375, 0.875, 0.136], ["Ge", 0.625, 0.125, 0.136], ["Ge", 0.875, 0.375, 0.136], ["Ge", 0.625, 0.625, 0.136], ["Ge", 0.875, 0.875, 0.136], ["Ge", 0.989, 0.009, 0.0916], ["Ge", 0.25, 0.2498, 0.0897], ["Ge", 0.0017, 0.4965, 0.0887], ["Ge", 0.2426, 0.7538, 0.0888], ["Ge", 0.503, 0.9928, 0.0911], ["Ge", 0.7481, 0.2531, 0.0868], ["Ge", 0.4887, 0.506, 0.0901], ["Ge", 0.7555, 0.7445, 0.0888], ["Ge", 0.1381, 0.384, 0.0424], ["Ge", 0.3712, 0.1112, 0.0485], ["Ge", 0.1054, 0.8835, 0.0476], ["Ge", 0.3626, 0.6257, 0.0412], ["Ge", 0.6052, 0.3764, 0.0455], ["Ge", 0.8741, 0.1234, 0.0396], ["Ge", 0.6242, 0.8656, 0.0445], ["Ge", 0.8755, 0.6165, 0.0412], ["Ge", 0.035, 0.23, 0.0006], ["Ge", 0.2433, 0.9922, 0.0027], ["Ge", 0.9777, 0.7704, 0.9973], ["Ge", 0.2481, 0.508, 0.9822], ["Ge", 0.5063, 0.2183, 0.0037], ["Ge", 0.7216, 0.0065, 0.9964], ["Ge", 0.5118, 0.733, 0.9962], ["Ge", 0.7127, 0.5135, 0.0005], ["O", 0.6443, 0.2323, 0.6655], ["O", 0.3929, 0.7252, 0.5648], ["O", 0.2487, 0.8079, 0.8814], ["O", 0.6775, 0.9785, 0.941], ["Ta", 0.7382, 0.3844, 0.8992], ["La", 0.527, 0.6031, 0.8949], ["Ta", 0.19, 0.8791, 0.7312], ["O", 0.4461, 0.5991, 0.6409], ["O", 0.7419, 0.7066, 0.7193], ["O", 0.1941, 0.5371, 0.6425], ["Ta", 0.2549, 0.4264, 0.8216], ["O", 0.4857, 0.2583, 0.599], ["Ta", 0.6163, 0.1963, 0.7246], ["Ta", 0.2926, 0.1661, 0.7106], ["Ta", 0.4216, 0.729, 0.6818], ["O", 0.6235, 0.3824, 0.7428], ["O", 0.4512, 0.2148, 0.7216], ["Ta", 0.8978, 0.3533, 0.5441], ["O", 0.1674, 0.7059, 0.7259], ["O", 0.9999, 0.0132, 0.6001], ["Ta", 0.0862, 0.0751, 0.5582], ["O", 0.3559, 0.1991, 0.5396], ["O", 0.9984, 0.0138, 0.5102], ["Ta", 0.3161, 0.6027, 0.6014], ["Ta", 0.5156, 0.1003, 0.8344], ["O", 0.0136, 0.237, 0.5572], ["O", 0.2148, 0.0429, 0.8611], ["O", 0.3341, 0.3573, 0.484], ["O", 0.4222, 0.0044, 0.8012], ["O", 0.4567, 0.1994, 0.9504], ["O", 0.5713, 0.2954, 0.5108], ["O", 0.0096, 0.0088, 0.923], ["O", 0.8974, 0.8317, 0.8516], ["Ta", 0.6886, 0.8608, 0.7184], ["O", 0.1929, 0.282, 0.8224], ["O", 0.9585, 0.7162, 0.6142], ["O", 0.9695, 0.4584, 0.585], ["O", 0.9737, 0.6933, 0.7834], ["O", 0.6143, 0.6203, 0.9739], ["O", 0.7202, 0.5575, 0.8873], ["O", 0.4282, 0.981, 0.5821], ["La", 0.9682, 0.0059, 0.6736], ["O", 0.3211, 0.4506, 0.5738], ["O", 0.2541, 0.1463, 0.7697], ["Ta", 0.1311, 0.1184, 0.8112], ["La", 0.864, 0.6883, 0.9005], ["O", 0.0115, 0.2438, 0.9439], ["Ta", 0.1359, 0.1062, 0.9176], ["O", 0.3028, 0.6291, 0.9439], ["O", 0.0444, 0.1857, 0.8674], ["O", 0.2138, 0.2923, 0.6905], ["O", 0.7747, 0.2964, 0.5854], ["O", 0.8125, 0.2682, 0.4999], ["La", 0.8591, 0.0599, 0.8786], ["O", 0.7971, 0.8973, 0.6749], ["O", 0.6303, 0.0352, 0.7226], ["O", 0.3626, 0.4538, 0.8707], ["O", 0.1539, 0.1308, 0.9839], ["O", 0.7056, 0.4659, 0.6466], ["Ta", 0.0705, 0.3765, 0.9039], ["Ta", 0.6381, 0.5691, 0.5416], ["La", 0.7832, 0.6569, 0.6512], ["O", 0.9133, 0.419, 0.8917], ["O", 0.974, 0.2429, 0.6758], ["O", 0.79, 0.2215, 0.7387], ["O", 0.7858, 0.9017, 0.7706], ["O", 0.4305, 0.6417, 0.7327], ["O", 0.1617, 0.6754, 0.5826], ["O", 0.439, 0.2191, 0.8641], ["O", 0.2839, 0.7413, 0.6441], ["O", 0.1917, 0.9443, 0.7913], ["O", 0.634, 0.6345, 0.4778], ["O", 0.5653, 0.4477, 0.576], ["Ta", 0.9366, 0.2861, 0.7312], ["O", 0.2389, 0.9742, 0.9433], ["O", 0.6777, 0.3779, 0.8384], ["Ta", 0.1016, 0.6959, 0.6453], ["O", 0.4801, 0.5156, 0.5093], ["O", 0.5793, 0.2043, 0.7924], ["O", 0.9596, 0.4467, 0.7432], ["O", 0.3451, 0.8627, 0.7105], ["O", 0.5433, 0.5695, 0.8101], ["La", 0.982, 0.6472, 0.5429], ["O", 0.2023, 0.1651, 0.5978], ["Ta", 0.4023, 0.3226, 0.9136], ["O", 0.567, 0.8215, 0.7654], ["Ta", 0.9284, 0.8662, 0.7932], ["O", 0.4848, 0.7964, 0.9416], ["O", 0.3141, 0.7722, 0.7931], ["O", 0.3568, 0.4097, 0.9641], ["O", 0.9828, 0.0182, 0.8138], ["O", 0.1755, 0.5152, 0.7774], ["O", 0.3612, 0.1055, 0.6569], ["Ta", 0.3716, 0.1285, 0.5981], ["O", 0.4347, 0.9806, 0.8806], ["O", 0.263, 0.7925, 0.4971], ["O", 0.1147, 0.4746, 0.9495], ["O", 0.216, 0.9651, 0.5516], ["O", 0.8602, 0.802, 0.9633], ["O", 0.9972, 0.6102, 0.6863], ["Ta", 0.5782, 0.8995, 0.9017], ["O", 0.4683, 0.7829, 0.8476], ["Ta", 0.0535, 0.5951, 0.7464], ["Ta", 0.3205, 0.8992, 0.8371], ["O", 0.675, 0.7784, 0.8877], ["O", 0.1316, 0.4786, 0.8622], ["O", 0.3104, 0.8332, 0.9958], ["O", 0.4608, 0.928, 0.4985], ["O", 0.5593, 0.3949, 0.9131], ["O", 0.1759, 0.0335, 0.705], ["O", 0.646, 0.0134, 0.8564], ["O", 0.7808, 0.4979, 0.535], ["O", 0.6716, 0.6781, 0.581], ["O", 0.6437, 0.0925, 0.4731], ["Ta", 0.4309, 0.3477, 0.5378], ["O", 0.1006, 0.849, 0.6687], ["O", 0.7597, 0.2228, 0.8985], ["O", 0.2251, 0.2718, 0.9104], ["O", 0.8444, 0.7451, 0.5004], ["O", 0.0271, 0.1987, 0.7673], ["O", 0.1095, 0.6266, 0.4709], ["Ta", 0.2461, 0.7849, 0.9419], ["O", 0.1496, 0.1534, 0.4784], ["O", 0.0897, 0.7462, 0.9543], ["O", 0.3969, 0.3901, 0.7902], ["O", 0.5656, 0.8052, 0.6751], ["O", 0.6376, 0.1354, 0.0051], ["O", 0.7689, 0.4265, 0.959], ["La", 0.115, 0.3484, 0.6264], ["Ta", 0.3534, 0.8719, 0.5396], ["Ta", 0.6477, 0.3392, 0.6187], ["O", 0.0146, 0.894, 0.7408], ["Ta", 0.4721, 0.7123, 0.7881], ["Ta", 0.5645, 0.3977, 0.7958], ["O", 0.9842, 0.4494, 0.4999]]}, "structure_after_r2scan": {"lattice_angstrom": [[11.361, 0.0, 0.0], [0.0, 11.361, 0.0], [0.0, 0.0, 31.336]], "sites_fractional": [["Ge", 0.0296, 0.0581, 0.4566], ["Ge", 0.2555, 0.251, 0.4538], ["Ge", 0.0266, 0.5086, 0.4478], ["Ge", 0.2119, 0.7438, 0.4506], ["Ge", 0.5286, 0.0066, 0.4516], ["Ge", 0.6806, 0.2485, 0.4702], ["Ge", 0.5118, 0.537, 0.4525], ["Ge", 0.7562, 0.7309, 0.4538], ["Ge", 0.1373, 0.3703, 0.405], ["Ge", 0.3807, 0.1217, 0.4107], ["Ge", 0.1113, 0.8923, 0.4093], ["Ge", 0.369, 0.6417, 0.409], ["Ge", 0.6174, 0.3785, 0.4113], ["Ge", 0.8632, 0.1561, 0.4144], ["Ge", 0.6434, 0.8738, 0.4081], ["Ge", 0.8774, 0.6154, 0.406], ["Ge", 0.9991, 0.2491, 0.3627], ["Ge", 0.2514, 0.0, 0.3635], ["Ge", 0.9981, 0.7532, 0.3628], ["Ge", 0.2562, 0.5045, 0.3623], ["Ge", 0.4983, 0.2504, 0.3636], ["Ge", 0.7653, 0.0087, 0.3642], ["Ge", 0.5054, 0.7564, 0.3633], ["Ge", 0.748, 0.4939, 0.3627], ["Ge", 0.125, 0.125, 0.3172], ["Ge", 0.375, 0.375, 0.3172], ["Ge", 0.125, 0.625, 0.3172], ["Ge", 0.375, 0.875, 0.3172], ["Ge", 0.625, 0.125, 0.3172], ["Ge", 0.875, 0.375, 0.3172], ["Ge", 0.625, 0.625, 0.3172], ["Ge", 0.875, 0.875, 0.3172], ["Ge", 0.0, 0.0, 0.2719], ["Ge", 0.25, 0.25, 0.2719], ["Ge", 0.0, 0.5, 0.2719], ["Ge", 0.25, 0.75, 0.2719], ["Ge", 0.5, 0.0, 0.2719], ["Ge", 0.75, 0.25, 0.2719], ["Ge", 0.5, 0.5, 0.2719], ["Ge", 0.75, 0.75, 0.2719], ["Ge", 0.125, 0.375, 0.2266], ["Ge", 0.375, 0.125, 0.2266], ["Ge", 0.125, 0.875, 0.2266], ["Ge", 0.375, 0.625, 0.2266], ["Ge", 0.625, 0.375, 0.2266], ["Ge", 0.875, 0.125, 0.2266], ["Ge", 0.625, 0.875, 0.2266], ["Ge", 0.875, 0.625, 0.2266], ["Ge", 0.0, 0.25, 0.1813], ["Ge", 0.25, 0.0, 0.1813], ["Ge", 0.0, 0.75, 0.1813], ["Ge", 0.25, 0.5, 0.1813], ["Ge", 0.5, 0.25, 0.1813], ["Ge", 0.75, 0.0, 0.1813], ["Ge", 0.5, 0.75, 0.1813], ["Ge", 0.75, 0.5, 0.1813], ["Ge", 0.125, 0.125, 0.136], ["Ge", 0.375, 0.375, 0.136], ["Ge", 0.125, 0.625, 0.136], ["Ge", 0.375, 0.875, 0.136], ["Ge", 0.625, 0.125, 0.136], ["Ge", 0.875, 0.375, 0.136], ["Ge", 0.625, 0.625, 0.136], ["Ge", 0.875, 0.875, 0.136], ["Ge", 0.9892, 0.0096, 0.0921], ["Ge", 0.249, 0.2507, 0.0897], ["Ge", 0.0035, 0.4949, 0.0889], ["Ge", 0.2414, 0.7556, 0.0888], ["Ge", 0.5032, 0.9942, 0.0914], ["Ge", 0.7479, 0.2546, 0.0877], ["Ge", 0.4854, 0.509, 0.0897], ["Ge", 0.7564, 0.7451, 0.0899], ["Ge", 0.1443, 0.3901, 0.0413], ["Ge", 0.371, 0.1123, 0.0479], ["Ge", 0.1052, 0.8852, 0.0474], ["Ge", 0.3618, 0.6352, 0.0393], ["Ge", 0.6065, 0.3804, 0.0464], ["Ge", 0.8797, 0.1308, 0.0405], ["Ge", 0.6307, 0.8708, 0.0456], ["Ge", 0.8751, 0.616, 0.0424], ["Ge", 0.0407, 0.2358, 0.0025], ["Ge", 0.2421, 0.9929, 0.0026], ["Ge", 0.9739, 0.7704, 0.9996], ["Ge", 0.2533, 0.5193, 0.98], ["Ge", 0.5098, 0.222, 0.0057], ["Ge", 0.7292, 0.0141, 0.9998], ["Ge", 0.5184, 0.7411, 0.9987], ["Ge", 0.7119, 0.5184, 0.0016], ["O", 0.6449, 0.2346, 0.6641], ["O", 0.3971, 0.724, 0.5605], ["O", 0.233, 0.8226, 0.8793], ["O", 0.6994, 0.9918, 0.943], ["Ta", 0.7316, 0.4011, 0.8988], ["La", 0.5195, 0.6165, 0.8945], ["Ta", 0.2017, 0.8772, 0.7331], ["O", 0.4489, 0.6047, 0.6375], ["O", 0.7466, 0.7108, 0.7176], ["O", 0.1991, 0.5418, 0.6405], ["Ta", 0.2619, 0.4291, 0.8209], ["O", 0.4843, 0.2575, 0.5951], ["Ta", 0.6204, 0.2002, 0.723], ["Ta", 0.2964, 0.1651, 0.7052], ["Ta", 0.4263, 0.7388, 0.6769], ["O", 0.627, 0.3863, 0.7394], ["O", 0.4539, 0.2081, 0.7196], ["Ta", 0.8957, 0.3584, 0.5421], ["O", 0.1725, 0.7091, 0.7278], ["O", 0.0181, 0.0214, 0.599], ["Ta", 0.0943, 0.0869, 0.5551], ["O", 0.3753, 0.1908, 0.5325], ["O", 0.0104, 0.0064, 0.5101], ["Ta", 0.3193, 0.6042, 0.598], ["Ta", 0.5205, 0.1103, 0.8336], ["O", 0.0086, 0.2391, 0.5548], ["O", 0.2177, 0.0575, 0.8618], ["O", 0.3292, 0.3597, 0.4846], ["O", 0.4204, 0.0154, 0.802], ["O", 0.4634, 0.2114, 0.9518], ["O", 0.5765, 0.3085, 0.5076], ["O", 0.0105, 0.0219, 0.921], ["O", 0.9017, 0.8441, 0.8515], ["Ta", 0.6962, 0.8665, 0.7172], ["O", 0.2201, 0.2787, 0.8254], ["O", 0.9593, 0.7192, 0.6126], ["O", 0.9678, 0.462, 0.5841], ["O", 0.9795, 0.7021, 0.7831], ["O", 0.6127, 0.6252, 0.976], ["O", 0.7153, 0.5748, 0.8876], ["O", 0.4495, 0.9757, 0.5796], ["La", 0.9829, 0.0096, 0.6722], ["O", 0.3234, 0.4508, 0.5722], ["O", 0.2488, 0.1548, 0.7651], ["Ta", 0.1396, 0.1289, 0.8096], ["La", 0.8608, 0.7031, 0.9009], ["O", 0.0169, 0.2537, 0.9459], ["Ta", 0.1395, 0.1167, 0.9178], ["O", 0.3052, 0.6437, 0.9399], ["O", 0.0501, 0.211, 0.8698], ["O", 0.2219, 0.2942, 0.6863], ["O", 0.774, 0.2992, 0.5839], ["O", 0.8128, 0.2738, 0.498], ["La", 0.8633, 0.0785, 0.8762], ["O", 0.8066, 0.9055, 0.6754], ["O", 0.6369, 0.039, 0.7226], ["O", 0.3664, 0.4605, 0.8703], ["O", 0.1554, 0.1334, 0.9847], ["O", 0.7036, 0.4677, 0.6442], ["Ta", 0.0623, 0.3836, 0.9033], ["Ta", 0.6373, 0.5723, 0.5394], ["La", 0.7837, 0.6581, 0.6495], ["O", 0.9137, 0.4447, 0.8935], ["O", 0.9836, 0.245, 0.6791], ["O", 0.7927, 0.2237, 0.7394], ["O", 0.7947, 0.9069, 0.7693], ["O", 0.4295, 0.6518, 0.7279], ["O", 0.1628, 0.676, 0.5796], ["O", 0.4482, 0.2233, 0.8661], ["O", 0.2867, 0.7463, 0.6395], ["O", 0.1915, 0.9566, 0.7933], ["O", 0.633, 0.6367, 0.4759], ["O", 0.5657, 0.45, 0.574], ["Ta", 0.9373, 0.2944, 0.7328], ["O", 0.2384, 0.9807, 0.9427], ["O", 0.6844, 0.3927, 0.8362], ["Ta", 0.105, 0.6984, 0.6423], ["O", 0.4783, 0.5193, 0.5079], ["O", 0.5829, 0.2125, 0.7913], ["O", 0.9527, 0.4571, 0.7423], ["O", 0.349, 0.8717, 0.7044], ["O", 0.5489, 0.5789, 0.8049], ["La", 0.9801, 0.6521, 0.5407], ["O", 0.208, 0.1886, 0.5903], ["Ta", 0.4002, 0.3286, 0.9144], ["O", 0.5751, 0.8267, 0.7661], ["Ta", 0.9366, 0.8761, 0.7931], ["O", 0.5023, 0.8146, 0.9463], ["O", 0.3144, 0.7991, 0.7832], ["O", 0.3702, 0.4283, 0.9631], ["O", 0.987, 0.0319, 0.8136], ["O", 0.1756, 0.5137, 0.7766], ["O", 0.3565, 0.1065, 0.65], ["Ta", 0.3716, 0.1204, 0.5904], ["O", 0.4419, 0.9744, 0.8797], ["O", 0.249, 0.8126, 0.4991], ["O", 0.1235, 0.4805, 0.948], ["O", 0.2437, 0.9922, 0.5554], ["O", 0.8562, 0.8072, 0.9664], ["O", 0.0067, 0.6135, 0.6852], ["Ta", 0.5867, 0.9188, 0.9065], ["O", 0.4398, 0.7678, 0.8428], ["Ta", 0.0553, 0.5992, 0.7462], ["Ta", 0.3198, 0.9046, 0.8356], ["O", 0.6653, 0.7966, 0.8841], ["O", 0.1336, 0.4716, 0.8602], ["O", 0.3024, 0.8345, 0.9926], ["O", 0.4679, 0.9187, 0.4945], ["O", 0.5629, 0.4064, 0.9117], ["O", 0.1827, 0.0324, 0.7035], ["O", 0.651, 0.0338, 0.8597], ["O", 0.78, 0.5008, 0.5327], ["O", 0.6732, 0.6784, 0.5797], ["O", 0.6398, 0.0975, 0.474], ["Ta", 0.4354, 0.348, 0.5357], ["O", 0.1061, 0.846, 0.669], ["O", 0.7699, 0.2432, 0.8971], ["O", 0.2365, 0.2761, 0.9141], ["O", 0.8401, 0.7491, 0.4993], ["O", 0.029, 0.2247, 0.7737], ["O", 0.1099, 0.633, 0.4707], ["Ta", 0.2318, 0.792, 0.9395], ["O", 0.1488, 0.1548, 0.4799], ["O", 0.0795, 0.7443, 0.9538], ["O", 0.4053, 0.3965, 0.7894], ["O", 0.5736, 0.8126, 0.6733], ["O", 0.642, 0.1419, 0.0056], ["O", 0.7675, 0.4373, 0.9588], ["La", 0.118, 0.3551, 0.6239], ["Ta", 0.3644, 0.8757, 0.538], ["Ta", 0.6456, 0.3406, 0.6164], ["O", 0.0268, 0.9018, 0.7415], ["Ta", 0.4722, 0.7179, 0.7832], ["Ta", 0.572, 0.4078, 0.7929], ["O", 0.9867, 0.4545, 0.4994]]}, "definitions": "The barrier for holes is the channel's valence edge less the insulator's, and that for electrons is the insulator's conduction edge less the channel's. By our own rule, the glass's valence edge passes over one filled level for every 20 anions, which in oxides usually puts it 0.2 to 0.7 eV under the highest, and with nitrogen can put it further. Its conduction edge passes over up to as many empty levels that are spread over fewer than ten atoms.", "run_times": ["r²SCAN and HSE06 on the channel's crystal in our DFT code (8 atoms): 44 s on 16 vCPUs (Intel Xeon).", "melt, quench and vibrations of the glass with PET-MAD, 6 runs (99 atoms): 1,501 to 2,446 s each on 4 vCPUs (AMD EPYC).", "r²SCAN relaxation of the glass in our DFT code, 6 runs (99 atoms): 170 to 598 s each on 16 vCPUs (AMD EPYC, Intel Xeon).", "levels of the glass in our DFT code, once with HSE06 and twice with dielectric-dependent PBE0, 6 runs (99 atoms): 294 to 474 s each on 16 vCPUs (AMD EPYC, Intel Xeon).", "melt and quench of the insulator on the channel with PET-MAD, 10 runs (223 atoms): 635 to 1,416 s each on 16 vCPUs (AMD EPYC, Intel Xeon).", "r²SCAN relaxation of the stack in our DFT code, 10 runs (223 atoms): 253 to 836 s each on 16 vCPUs (AMD EPYC, Intel Xeon)."]}